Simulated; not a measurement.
{"formula": "CsKPbO3", "space_group": "Cmcm", "property": "effective masses", "method": {"name": "r²SCAN without spin–orbit coupling or phonons, as the bare bands' conductivity masses, averaged over each edge's carriers at 300 K", "program": "The DFT code and BoltzTraP2 26.3.1", "known_error": "In our tests against HSE06 with spin–orbit coupling, r²SCAN's mean masses were 8% off for the electrons of 12 semiconductors and 13% off for the holes of nine, which were mostly too light."}, "notes": ["A carrier's mass is the harmonic mean over directions.", "The distance to the next band is the least at one k-point, among the states within 0.1 eV of the edge.", "Values are capped at 50 mₑ. A heavier mass is only rough, and the interpolation's noise can make it far too light.", "Coordinates of k are in the reciprocal axes of the conventional cell.", "The remaining notes are on the crystal's structure and ground state.", "The gap in r²SCAN is typically 20 to 30% too narrow, by our tests."], "caution": "The crystal's structure or ground state is in some doubt; see the notes after the results.", "values": {"electron_mass_mₑ": 0.52, "electron_masses_by_direction_mₑ": {"along c": 0.39, "along b": 0.62, "along a": 0.64}, "electron_density_of_states_mass_mₑ": 0.52, "effective_density_of_conduction_states_at_300_K_per_cm3": 9.4e+18, "conduction_bottom_at": "Γ", "distance_to_the_next_conduction_band_eV": 1.9, "hole_mass_mₑ": 2.6, "hole_masses_by_direction_mₑ": {"along c": 0.9, "along a": 30, "along b": "over 50"}, "hole_density_of_states_mass_mₑ": 8.8, "effective_density_of_valence_states_at_300_K_per_cm3": 6.5e+20, "valence_top_at": "zone-boundary point k = (0, 1, 0)", "distance_to_the_next_valence_band_eV": 0.01}, "structure": {"cell": {"a": 6.565, "b": 12.663, "c": 6.135}, "sites": [["Cs", "4c", 0, 0.2559, 0.25], ["K", "4c", 0, 0.583, 0.25], ["Pb", "4c", 0, 0.9463, 0.25], ["O", "4c", 0, 0.785, 0.25], ["O", "8e", 0.2128, 0, 0]], "relaxed_in": "r²SCAN", "starting_structure": "a calculated one, made by putting other elements into a structure from the Materials Project or the Crystallography Open Database and relaxing it with the learned potential PET-OMat"}, "ground_state": {"method": "r²SCAN", "program": "dft", "energy_above_hull_meV_per_atom": 12, "magnetic_order": "none"}, "notes_on_the_results": {"notes": ["Holes, whose edge lies at the zone-boundary point k = (0, 1, 0): 0.90 mₑ along c, 30.3 along a and 51 along b, with a harmonic mean of 2.57. Their density-of-states mass, with all bands and valleys, is 8.79 mₑ. At the edge's own wavevector, the next band lies 0.15 eV lower. Among the states within 0.1 eV of the edge, that vertical distance falls to about 0.01 eV.", "The remaining notes are on the crystal's structure and ground state.", "The crystal lies 12 meV per atom above another structure of this formula, one built by analogy with a form of CsKSnO₃, in space group C2/c."]}, "run_times": {"this_property": ["r²SCAN single point with band energies, 3 runs (12 atoms, 36 k-points): from 6 s (bands at 51 k-points) to 10 s (bands at 1 k-point) on 4 vCPUs, summing to 22 s.", "r²SCAN single point with band energies, 4 runs (12 atoms, 36 k-points): from 7 s (bands at 229 k-points) to 20 s (bands at 320 k-points) on 16 vCPUs, summing to 43 s.", "BoltzTraP2, band interpolation and Boltzmann transport (12 atoms, 7 bands, 528 irreducible k-points): 29 s on 4 vCPUs (AMD EPYC).", "Together these used 15 vCPU-minutes."]}}